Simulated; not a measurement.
{"series": "H at one Si vacancy (at Si104, a vacancy of Si) in a stack of SiO₂ on strained Si₀.₇₅Ge₀.₂₅(001), by the number of passivating atoms", "what_changes": "the number of passivating atoms", "about": "These values are gathered from the members' own records, and the series may have further members that aren't given here. A pair of members is compared in the methods that have both. The methods disagree on it if two put it in opposite orders, each by more than any stated margin, and it's otherwise too close to tell if one is within that margin. Signs are counted likewise. A percentage is null where the mean size is within the margin. Agreement between methods doesn't show that they're right.", "quantities": [{"quantity": "the binding energy against the free atoms or radicals, in eV, with the Fermi level at mid-gap in Si₀.₇₅Ge₀.₂₅", "methods_and_checks": ["Plane-wave PAW DFT, with waves that fade out about a cutoff of 510 eV and end at 561, the one k-point (¼, ¼, ¼) and 0.01 eV of Gaussian smearing. The meta-GGA r²SCAN and the screened hybrid HSE06 each relaxed all the atoms, at a fixed lattice. The learned potential PET-MAD proposed the forms. Each defect is in its lowest held charge, and a group such as OH is whole unless a note says otherwise. A layer's band edges are calculated apart, in the same functional on a k-mesh, and lined up by the potential at its inner atoms. They are the bulk material's, and lack a thin layer's confinement, though a monolayer's are those of the lone sheet. A crystal's have r²SCAN's shift from spin–orbit coupling, which nothing else has, and a glass's lie in the tails of its bands. Against 10 measured activation energies of H₂'s reaction with dangling bonds and of the H's loss, with zero-point terms, HSE06 was 0.35 eV off on average (16% of their size). That missed our marks, but beat predicting no change between like cases. The others' mean misses were: HISS 0.36 eV (17%), r²SCAN 0.39 eV (18%). At the Si and Ge of a channel, its barriers counted from H₂ in the gas were on average 0.33 eV too low (21%), and its energies to free an H atom 0.48 eV too high (18%). Some of the measured barriers count from H₂ dissolved in the oxide, which could move that first error by 0.1 eV (6%) either way. Those are all in Si, SiGe, SiC or SiO₂, and no other material's, passivant's or step's energy was checked. r²SCAN's anharmonic X–H stretches were on average 2.6% from 12 measured ones, some of them on free surfaces. That failed our check, as it did no better between like cases than predicting no change. Against 10 measured levels of dangling bonds at Si and SiC under SiO₂, HSE06 was 0.58 eV off on average (28% of the gap). That failed our check, as it did no better between like cases than predicting no change. On Si its +1/0 levels were on average 0.31 eV too low (28%), and its 0/−1 levels 0.13 eV too high (12%). On SiC those of a C adatom over a second-layer C, which may not be the measured centre, were 2.01 eV too high (62%). Against 46 measured levels of main-group defects in bulk crystals, placed in the middle of such stacks' channels, HSE06 gave a value for 43, and was 0.13 eV off on average (7% of the gap). That missed our marks, but beat predicting no change between like cases. Against 24 measured levels of transition metals placed likewise, HSE06 was 0.18 eV off on average (13% of the gap). That passed our check. Against 9 measured levels in insulators, which are less surely assigned, HSE06 gave a value for 7, and was 0.54 eV off on average (8% of the insulator's calculated gap), mostly too low. That missed our marks, but beat predicting no change between like cases. Against 36 measured valence offsets at insulators, HSE06 was 0.73 eV off on average (36% of their size), mostly too low. That missed our marks, but beat predicting no change between like cases. HSE06's isotropic hyperfine couplings were a median of 22% from 9 measured ones. That missed our marks, but beat predicting no change between like cases. On SiO₂ on strained Si₀.₇₅Ge₀.₂₅(001): The disorder of so small a cell leaves a built-in field of about 0.5 V/nm in the film, in HSE06, which shifts its levels with depth. The alloy's order has two planes of pure Si and two of half Ge in turn, which a trend with depth will follow. The three planes beside interface 2 have no Ge."], "members": [{"member": "H", "note": "In HSE06's charge +1 the passivant has left the defect's own atoms, and bonds to Si88. In HSE06's charge 0 the passivant has left the defect's own atoms, and bonds to Si88. In HSE06's charge −1 the passivant has left the defect's own atoms, and bonds to Si88. Bare: In HSE06's charge 0 and −1 a neighbouring Si has moved into the vacant site and left its own, which makes another defect. So a level between such a charge and another joins two different defects. Bare: In HSE06 these atoms have left their sites in the clean stack, by up to 3.2 Å: in charge 0 and −1, O107; in charge −2, Si96, Ge103 and O107. The energies and levels of such a charge include that rearrangement. Bare: In HSE06's charge −2 the defect's rebonding has left Ge95 short of a bond, about 5 Å away and 2.0 Å into the Si₀.₇₅Ge₀.₂₅ from interface 1, strained Si₀.₇₅Ge₀.₂₅(001) under SiO₂. A carrier on such an atom counts as staying at the defect, but the place given and the model of the images don't follow it there. With the passivant: In HSE06's charge +1, 0 and −1 a neighbouring Si has moved into the vacant site and left its own, which makes another defect. With the passivant: In HSE06 these atoms have left their sites in the clean stack, by up to 3.1 Å: in charge +1, 0 and −1, O107. The energies and levels of such a charge include that rearrangement.", "HSE06": 2.97, "HISS": 3.27, "r²SCAN": 2.99}, {"member": "3 H", "note": "Bare: In HSE06's charge 0 and −1 a neighbouring Si has moved into the vacant site and left its own, which makes another defect. So a level between such a charge and another joins two different defects. Bare: In HSE06 these atoms have left their sites in the clean stack, by up to 3.2 Å: in charge 0 and −1, O107; in charge −2, Si96, Ge103 and O107. The energies and levels of such a charge include that rearrangement. Bare: In HSE06's charge −2 the defect's rebonding has left Ge95 short of a bond, about 5 Å away and 2.0 Å into the Si₀.₇₅Ge₀.₂₅ from interface 1, strained Si₀.₇₅Ge₀.₂₅(001) under SiO₂. A carrier on such an atom counts as staying at the defect, but the place given and the model of the images don't follow it there. ", "HSE06": 6.52, "HISS": 6.82, "r²SCAN": 6.49}, {"member": "4 H", "note": "Bare: In HSE06's charge 0 and −1 a neighbouring Si has moved into the vacant site and left its own, which makes another defect. So a level between such a charge and another joins two different defects. Bare: In HSE06 these atoms have left their sites in the clean stack, by up to 3.2 Å: in charge 0 and −1, O107; in charge −2, Si96, Ge103 and O107. The energies and levels of such a charge include that rearrangement. Bare: In HSE06's charge −2 the defect's rebonding has left Ge95 short of a bond, about 5 Å away and 2.0 Å into the Si₀.₇₅Ge₀.₂₅ from interface 1, strained Si₀.₇₅Ge₀.₂₅(001) under SiO₂. A carrier on such an atom counts as staying at the defect, but the place given and the model of the images don't follow it there. With the passivant: In HSE06 these atoms have left their sites in the clean stack, by up to 2.3 Å: in charge +2 and +1, O196. The energies and levels of such a charge include that rearrangement.", "HSE06": 9.21, "HISS": 9.54, "r²SCAN": 9.23}], "agreement": {"margin": 0.05, "all methods": {"on_each_member's_sign": {"agree": 3, "disagree": 0}, "on_each_pair's_order": {"agree": 3, "disagree": 0}}, "HISS against HSE06": {"on_each_member's_sign": {"agree": 3, "disagree": 0}, "on_each_pair's_order": {"agree": 3, "disagree": 0}, "mean_difference": 0.31, "mean_absolute_difference_as_percent_of_the_mean_size": 5.0, "mean_absolute_difference_in_changes_between_members_as_percent_of_their_mean_size": 0.5}, "r²SCAN against HSE06": {"on_each_member's_sign": {"agree": 3, "disagree": 0}, "on_each_pair's_order": {"agree": 3, "disagree": 0}, "mean_difference": 0.00333, "mean_absolute_difference_as_percent_of_the_mean_size": 0.4, "mean_absolute_difference_in_changes_between_members_as_percent_of_their_mean_size": 0.8}}}, {"quantity": "the energy that passivation takes up, in eV, with atoms exchanged with their elements and the Fermi level at mid-gap in Si₀.₇₅Ge₀.₂₅", "methods_and_checks": ["Plane-wave PAW DFT, with waves that fade out about a cutoff of 510 eV and end at 561, the one k-point (¼, ¼, ¼) and 0.01 eV of Gaussian smearing. The meta-GGA r²SCAN and the screened hybrid HSE06 each relaxed all the atoms, at a fixed lattice. The learned potential PET-MAD proposed the forms. Each defect is in its lowest held charge, and a group such as OH is whole unless a note says otherwise. A layer's band edges are calculated apart, in the same functional on a k-mesh, and lined up by the potential at its inner atoms. They are the bulk material's, and lack a thin layer's confinement, though a monolayer's are those of the lone sheet. A crystal's have r²SCAN's shift from spin–orbit coupling, which nothing else has, and a glass's lie in the tails of its bands. Against 10 measured activation energies of H₂'s reaction with dangling bonds and of the H's loss, with zero-point terms, HSE06 was 0.35 eV off on average (16% of their size). That missed our marks, but beat predicting no change between like cases. The others' mean misses were: HISS 0.36 eV (17%), r²SCAN 0.39 eV (18%). At the Si and Ge of a channel, its barriers counted from H₂ in the gas were on average 0.33 eV too low (21%), and its energies to free an H atom 0.48 eV too high (18%). Some of the measured barriers count from H₂ dissolved in the oxide, which could move that first error by 0.1 eV (6%) either way. Those are all in Si, SiGe, SiC or SiO₂, and no other material's, passivant's or step's energy was checked. r²SCAN's anharmonic X–H stretches were on average 2.6% from 12 measured ones, some of them on free surfaces. That failed our check, as it did no better between like cases than predicting no change. Against 10 measured levels of dangling bonds at Si and SiC under SiO₂, HSE06 was 0.58 eV off on average (28% of the gap). That failed our check, as it did no better between like cases than predicting no change. On Si its +1/0 levels were on average 0.31 eV too low (28%), and its 0/−1 levels 0.13 eV too high (12%). On SiC those of a C adatom over a second-layer C, which may not be the measured centre, were 2.01 eV too high (62%). Against 46 measured levels of main-group defects in bulk crystals, placed in the middle of such stacks' channels, HSE06 gave a value for 43, and was 0.13 eV off on average (7% of the gap). That missed our marks, but beat predicting no change between like cases. Against 24 measured levels of transition metals placed likewise, HSE06 was 0.18 eV off on average (13% of the gap). That passed our check. Against 9 measured levels in insulators, which are less surely assigned, HSE06 gave a value for 7, and was 0.54 eV off on average (8% of the insulator's calculated gap), mostly too low. That missed our marks, but beat predicting no change between like cases. Against 36 measured valence offsets at insulators, HSE06 was 0.73 eV off on average (36% of their size), mostly too low. That missed our marks, but beat predicting no change between like cases. HSE06's isotropic hyperfine couplings were a median of 22% from 9 measured ones. That missed our marks, but beat predicting no change between like cases. On SiO₂ on strained Si₀.₇₅Ge₀.₂₅(001): The disorder of so small a cell leaves a built-in field of about 0.5 V/nm in the film, in HSE06, which shifts its levels with depth. The alloy's order has two planes of pure Si and two of half Ge in turn, which a trend with depth will follow. The three planes beside interface 2 have no Ge."], "members": [{"member": "H", "note": "In HSE06's charge +1 the passivant has left the defect's own atoms, and bonds to Si88. In HSE06's charge 0 the passivant has left the defect's own atoms, and bonds to Si88. In HSE06's charge −1 the passivant has left the defect's own atoms, and bonds to Si88. Bare: In HSE06's charge 0 and −1 a neighbouring Si has moved into the vacant site and left its own, which makes another defect. So a level between such a charge and another joins two different defects. Bare: In HSE06 these atoms have left their sites in the clean stack, by up to 3.2 Å: in charge 0 and −1, O107; in charge −2, Si96, Ge103 and O107. The energies and levels of such a charge include that rearrangement. Bare: In HSE06's charge −2 the defect's rebonding has left Ge95 short of a bond, about 5 Å away and 2.0 Å into the Si₀.₇₅Ge₀.₂₅ from interface 1, strained Si₀.₇₅Ge₀.₂₅(001) under SiO₂. A carrier on such an atom counts as staying at the defect, but the place given and the model of the images don't follow it there. With the passivant: In HSE06's charge +1, 0 and −1 a neighbouring Si has moved into the vacant site and left its own, which makes another defect. With the passivant: In HSE06 these atoms have left their sites in the clean stack, by up to 3.1 Å: in charge +1, 0 and −1, O107. The energies and levels of such a charge include that rearrangement.", "HSE06": -0.71, "HISS": -1.0, "r²SCAN": -0.65}, {"member": "3 H", "note": "Bare: In HSE06's charge 0 and −1 a neighbouring Si has moved into the vacant site and left its own, which makes another defect. So a level between such a charge and another joins two different defects. Bare: In HSE06 these atoms have left their sites in the clean stack, by up to 3.2 Å: in charge 0 and −1, O107; in charge −2, Si96, Ge103 and O107. The energies and levels of such a charge include that rearrangement. Bare: In HSE06's charge −2 the defect's rebonding has left Ge95 short of a bond, about 5 Å away and 2.0 Å into the Si₀.₇₅Ge₀.₂₅ from interface 1, strained Si₀.₇₅Ge₀.₂₅(001) under SiO₂. A carrier on such an atom counts as staying at the defect, but the place given and the model of the images don't follow it there. ", "HSE06": 0.28, "HISS": -0.03, "r²SCAN": 0.51}, {"member": "4 H", "note": "Bare: In HSE06's charge 0 and −1 a neighbouring Si has moved into the vacant site and left its own, which makes another defect. So a level between such a charge and another joins two different defects. Bare: In HSE06 these atoms have left their sites in the clean stack, by up to 3.2 Å: in charge 0 and −1, O107; in charge −2, Si96, Ge103 and O107. The energies and levels of such a charge include that rearrangement. Bare: In HSE06's charge −2 the defect's rebonding has left Ge95 short of a bond, about 5 Å away and 2.0 Å into the Si₀.₇₅Ge₀.₂₅ from interface 1, strained Si₀.₇₅Ge₀.₂₅(001) under SiO₂. A carrier on such an atom counts as staying at the defect, but the place given and the model of the images don't follow it there. With the passivant: In HSE06 these atoms have left their sites in the clean stack, by up to 2.3 Å: in charge +2 and +1, O196. The energies and levels of such a charge include that rearrangement.", "HSE06": -0.15, "HISS": -0.49, "r²SCAN": 0.1}], "agreement": {"margin": 0.05, "all methods": {"on_each_member's_sign": {"agree": 1, "disagree": 1, "too_close_to_tell": 1}, "on_each_pair's_order": {"agree": 3, "disagree": 0}}, "HISS against HSE06": {"on_each_member's_sign": {"agree": 2, "disagree": 0, "too_close_to_tell": 1}, "on_each_pair's_order": {"agree": 3, "disagree": 0}, "mean_difference": -0.313, "mean_absolute_difference_as_percent_of_the_mean_size": 82.5, "mean_absolute_difference_in_changes_between_members_as_percent_of_their_mean_size": 5.1}, "r²SCAN against HSE06": {"on_each_member's_sign": {"agree": 2, "disagree": 1}, "on_each_pair's_order": {"agree": 3, "disagree": 0}, "mean_difference": 0.18, "mean_absolute_difference_as_percent_of_the_mean_size": 47.4, "mean_absolute_difference_in_changes_between_members_as_percent_of_their_mean_size": 19.2}}}, {"quantity": "the level +1/0 with the passivant, in eV over the valence edge of Si₀.₇₅Ge₀.₂₅", "methods_and_checks": ["Plane-wave PAW DFT, with waves that fade out about a cutoff of 510 eV and end at 561, the one k-point (¼, ¼, ¼) and 0.01 eV of Gaussian smearing. The meta-GGA r²SCAN and the screened hybrid HSE06 each relaxed all the atoms, at a fixed lattice. The learned potential PET-MAD proposed the forms. Each defect is in its lowest held charge, and a group such as OH is whole unless a note says otherwise. A layer's band edges are calculated apart, in the same functional on a k-mesh, and lined up by the potential at its inner atoms. They are the bulk material's, and lack a thin layer's confinement, though a monolayer's are those of the lone sheet. A crystal's have r²SCAN's shift from spin–orbit coupling, which nothing else has, and a glass's lie in the tails of its bands. Against 10 measured activation energies of H₂'s reaction with dangling bonds and of the H's loss, with zero-point terms, HSE06 was 0.35 eV off on average (16% of their size). That missed our marks, but beat predicting no change between like cases. The others' mean misses were: HISS 0.36 eV (17%), r²SCAN 0.39 eV (18%). At the Si and Ge of a channel, its barriers counted from H₂ in the gas were on average 0.33 eV too low (21%), and its energies to free an H atom 0.48 eV too high (18%). Some of the measured barriers count from H₂ dissolved in the oxide, which could move that first error by 0.1 eV (6%) either way. Those are all in Si, SiGe, SiC or SiO₂, and no other material's, passivant's or step's energy was checked. r²SCAN's anharmonic X–H stretches were on average 2.6% from 12 measured ones, some of them on free surfaces. That failed our check, as it did no better between like cases than predicting no change. Against 10 measured levels of dangling bonds at Si and SiC under SiO₂, HSE06 was 0.58 eV off on average (28% of the gap). That failed our check, as it did no better between like cases than predicting no change. On Si its +1/0 levels were on average 0.31 eV too low (28%), and its 0/−1 levels 0.13 eV too high (12%). On SiC those of a C adatom over a second-layer C, which may not be the measured centre, were 2.01 eV too high (62%). Against 46 measured levels of main-group defects in bulk crystals, placed in the middle of such stacks' channels, HSE06 gave a value for 43, and was 0.13 eV off on average (7% of the gap). That missed our marks, but beat predicting no change between like cases. Against 24 measured levels of transition metals placed likewise, HSE06 was 0.18 eV off on average (13% of the gap). That passed our check. Against 9 measured levels in insulators, which are less surely assigned, HSE06 gave a value for 7, and was 0.54 eV off on average (8% of the insulator's calculated gap), mostly too low. That missed our marks, but beat predicting no change between like cases. Against 36 measured valence offsets at insulators, HSE06 was 0.73 eV off on average (36% of their size), mostly too low. That missed our marks, but beat predicting no change between like cases. HSE06's isotropic hyperfine couplings were a median of 22% from 9 measured ones. That missed our marks, but beat predicting no change between like cases. On SiO₂ on strained Si₀.₇₅Ge₀.₂₅(001): The disorder of so small a cell leaves a built-in field of about 0.5 V/nm in the film, in HSE06, which shifts its levels with depth. The alloy's order has two planes of pure Si and two of half Ge in turn, which a trend with depth will follow. The three planes beside interface 2 have no Ge."], "members": [{"member": "H", "note": "In HSE06's charge +1 the passivant has left the defect's own atoms, and bonds to Si88. In HSE06's charge 0 the passivant has left the defect's own atoms, and bonds to Si88. In HSE06's charge −1 the passivant has left the defect's own atoms, and bonds to Si88. Bare: In HSE06's charge 0 and −1 a neighbouring Si has moved into the vacant site and left its own, which makes another defect. So a level between such a charge and another joins two different defects. Bare: In HSE06 these atoms have left their sites in the clean stack, by up to 3.2 Å: in charge 0 and −1, O107; in charge −2, Si96, Ge103 and O107. The energies and levels of such a charge include that rearrangement. Bare: In HSE06's charge −2 the defect's rebonding has left Ge95 short of a bond, about 5 Å away and 2.0 Å into the Si₀.₇₅Ge₀.₂₅ from interface 1, strained Si₀.₇₅Ge₀.₂₅(001) under SiO₂. A carrier on such an atom counts as staying at the defect, but the place given and the model of the images don't follow it there. With the passivant: In HSE06's charge +1, 0 and −1 a neighbouring Si has moved into the vacant site and left its own, which makes another defect. With the passivant: In HSE06 these atoms have left their sites in the clean stack, by up to 3.1 Å: in charge +1, 0 and −1, O107. The energies and levels of such a charge include that rearrangement.", "HSE06": -0.02, "HISS": 0.04, "TASK": -0.24, "r²SCAN": -0.17}, {"member": "3 H", "note": "Bare: In HSE06's charge 0 and −1 a neighbouring Si has moved into the vacant site and left its own, which makes another defect. So a level between such a charge and another joins two different defects. Bare: In HSE06 these atoms have left their sites in the clean stack, by up to 3.2 Å: in charge 0 and −1, O107; in charge −2, Si96, Ge103 and O107. The energies and levels of such a charge include that rearrangement. Bare: In HSE06's charge −2 the defect's rebonding has left Ge95 short of a bond, about 5 Å away and 2.0 Å into the Si₀.₇₅Ge₀.₂₅ from interface 1, strained Si₀.₇₅Ge₀.₂₅(001) under SiO₂. A carrier on such an atom counts as staying at the defect, but the place given and the model of the images don't follow it there. ", "HSE06": 0.46, "HISS": 0.59, "TASK": 0.21, "r²SCAN": 0.21}, {"member": "4 H", "note": "In HSE06 these two charges are never the lowest together. Bare: In HSE06's charge 0 and −1 a neighbouring Si has moved into the vacant site and left its own, which makes another defect. So a level between such a charge and another joins two different defects. Bare: In HSE06 these atoms have left their sites in the clean stack, by up to 3.2 Å: in charge 0 and −1, O107; in charge −2, Si96, Ge103 and O107. The energies and levels of such a charge include that rearrangement. Bare: In HSE06's charge −2 the defect's rebonding has left Ge95 short of a bond, about 5 Å away and 2.0 Å into the Si₀.₇₅Ge₀.₂₅ from interface 1, strained Si₀.₇₅Ge₀.₂₅(001) under SiO₂. A carrier on such an atom counts as staying at the defect, but the place given and the model of the images don't follow it there. With the passivant: In HSE06 these atoms have left their sites in the clean stack, by up to 2.3 Å: in charge +2 and +1, O196. The energies and levels of such a charge include that rearrangement.", "HSE06": -0.93, "HISS": -0.79, "TASK": -1.24, "r²SCAN": -1.01}], "agreement": {"margin": 0.05, "HISS against HSE06": {"on_each_member's_sign": {"agree": 2, "disagree": 0, "too_close_to_tell": 1}, "on_each_pair's_order": {"agree": 3, "disagree": 0}, "mean_difference": 0.11, "mean_absolute_difference_as_percent_of_the_mean_size": 23.4, "mean_absolute_difference_in_changes_between_members_as_percent_of_their_mean_size": 5.8}, "TASK against HSE06": {"on_each_member's_sign": {"agree": 2, "disagree": 0, "too_close_to_tell": 1}, "on_each_pair's_order": {"agree": 3, "disagree": 0}, "mean_difference": -0.26, "mean_absolute_difference_as_percent_of_the_mean_size": 55.3, "mean_absolute_difference_in_changes_between_members_as_percent_of_their_mean_size": 6.5}, "r²SCAN against HSE06": {"on_each_member's_sign": {"agree": 2, "disagree": 0, "too_close_to_tell": 1}, "on_each_pair's_order": {"agree": 3, "disagree": 0}, "mean_difference": -0.16, "mean_absolute_difference_as_percent_of_the_mean_size": 34.0, "mean_absolute_difference_in_changes_between_members_as_percent_of_their_mean_size": 12.2}}}, {"quantity": "the level 0/−1 with the passivant, in eV over the valence edge of Si₀.₇₅Ge₀.₂₅", "methods_and_checks": ["Plane-wave PAW DFT, with waves that fade out about a cutoff of 510 eV and end at 561, the one k-point (¼, ¼, ¼) and 0.01 eV of Gaussian smearing. The meta-GGA r²SCAN and the screened hybrid HSE06 each relaxed all the atoms, at a fixed lattice. The learned potential PET-MAD proposed the forms. Each defect is in its lowest held charge, and a group such as OH is whole unless a note says otherwise. A layer's band edges are calculated apart, in the same functional on a k-mesh, and lined up by the potential at its inner atoms. They are the bulk material's, and lack a thin layer's confinement, though a monolayer's are those of the lone sheet. A crystal's have r²SCAN's shift from spin–orbit coupling, which nothing else has, and a glass's lie in the tails of its bands. Against 10 measured activation energies of H₂'s reaction with dangling bonds and of the H's loss, with zero-point terms, HSE06 was 0.35 eV off on average (16% of their size). That missed our marks, but beat predicting no change between like cases. The others' mean misses were: HISS 0.36 eV (17%), r²SCAN 0.39 eV (18%). At the Si and Ge of a channel, its barriers counted from H₂ in the gas were on average 0.33 eV too low (21%), and its energies to free an H atom 0.48 eV too high (18%). Some of the measured barriers count from H₂ dissolved in the oxide, which could move that first error by 0.1 eV (6%) either way. Those are all in Si, SiGe, SiC or SiO₂, and no other material's, passivant's or step's energy was checked. r²SCAN's anharmonic X–H stretches were on average 2.6% from 12 measured ones, some of them on free surfaces. That failed our check, as it did no better between like cases than predicting no change. Against 10 measured levels of dangling bonds at Si and SiC under SiO₂, HSE06 was 0.58 eV off on average (28% of the gap). That failed our check, as it did no better between like cases than predicting no change. On Si its +1/0 levels were on average 0.31 eV too low (28%), and its 0/−1 levels 0.13 eV too high (12%). On SiC those of a C adatom over a second-layer C, which may not be the measured centre, were 2.01 eV too high (62%). Against 46 measured levels of main-group defects in bulk crystals, placed in the middle of such stacks' channels, HSE06 gave a value for 43, and was 0.13 eV off on average (7% of the gap). That missed our marks, but beat predicting no change between like cases. Against 24 measured levels of transition metals placed likewise, HSE06 was 0.18 eV off on average (13% of the gap). That passed our check. Against 9 measured levels in insulators, which are less surely assigned, HSE06 gave a value for 7, and was 0.54 eV off on average (8% of the insulator's calculated gap), mostly too low. That missed our marks, but beat predicting no change between like cases. Against 36 measured valence offsets at insulators, HSE06 was 0.73 eV off on average (36% of their size), mostly too low. That missed our marks, but beat predicting no change between like cases. HSE06's isotropic hyperfine couplings were a median of 22% from 9 measured ones. That missed our marks, but beat predicting no change between like cases. On SiO₂ on strained Si₀.₇₅Ge₀.₂₅(001): The disorder of so small a cell leaves a built-in field of about 0.5 V/nm in the film, in HSE06, which shifts its levels with depth. The alloy's order has two planes of pure Si and two of half Ge in turn, which a trend with depth will follow. The three planes beside interface 2 have no Ge."], "members": [{"member": "H", "note": "In HSE06's charge +1 the passivant has left the defect's own atoms, and bonds to Si88. In HSE06's charge 0 the passivant has left the defect's own atoms, and bonds to Si88. In HSE06's charge −1 the passivant has left the defect's own atoms, and bonds to Si88. Bare: In HSE06's charge 0 and −1 a neighbouring Si has moved into the vacant site and left its own, which makes another defect. So a level between such a charge and another joins two different defects. Bare: In HSE06 these atoms have left their sites in the clean stack, by up to 3.2 Å: in charge 0 and −1, O107; in charge −2, Si96, Ge103 and O107. The energies and levels of such a charge include that rearrangement. Bare: In HSE06's charge −2 the defect's rebonding has left Ge95 short of a bond, about 5 Å away and 2.0 Å into the Si₀.₇₅Ge₀.₂₅ from interface 1, strained Si₀.₇₅Ge₀.₂₅(001) under SiO₂. A carrier on such an atom counts as staying at the defect, but the place given and the model of the images don't follow it there. With the passivant: In HSE06's charge +1, 0 and −1 a neighbouring Si has moved into the vacant site and left its own, which makes another defect. With the passivant: In HSE06 these atoms have left their sites in the clean stack, by up to 3.1 Å: in charge +1, 0 and −1, O107. The energies and levels of such a charge include that rearrangement.", "HSE06": 0.64, "HISS": 0.95, "TASK": 0.52, "r²SCAN": 0.46}, {"member": "3 H", "note": "Bare: In HSE06's charge 0 and −1 a neighbouring Si has moved into the vacant site and left its own, which makes another defect. So a level between such a charge and another joins two different defects. Bare: In HSE06 these atoms have left their sites in the clean stack, by up to 3.2 Å: in charge 0 and −1, O107; in charge −2, Si96, Ge103 and O107. The energies and levels of such a charge include that rearrangement. Bare: In HSE06's charge −2 the defect's rebonding has left Ge95 short of a bond, about 5 Å away and 2.0 Å into the Si₀.₇₅Ge₀.₂₅ from interface 1, strained Si₀.₇₅Ge₀.₂₅(001) under SiO₂. A carrier on such an atom counts as staying at the defect, but the place given and the model of the images don't follow it there. ", "HSE06": 1.05, "HISS": 1.36, "TASK": 0.88, "r²SCAN": 0.8}], "agreement": {"margin": 0.05, "HISS against HSE06": {"on_each_member's_sign": {"agree": 2, "disagree": 0}, "on_each_pair's_order": {"agree": 1, "disagree": 0}, "mean_difference": 0.31, "mean_absolute_difference_as_percent_of_the_mean_size": 36.7, "mean_absolute_difference_in_changes_between_members_as_percent_of_their_mean_size": 0.0}, "TASK against HSE06": {"on_each_member's_sign": {"agree": 2, "disagree": 0}, "on_each_pair's_order": {"agree": 1, "disagree": 0}, "mean_difference": -0.145, "mean_absolute_difference_as_percent_of_the_mean_size": 17.2, "mean_absolute_difference_in_changes_between_members_as_percent_of_their_mean_size": 12.2}, "r²SCAN against HSE06": {"on_each_member's_sign": {"agree": 2, "disagree": 0}, "on_each_pair's_order": {"agree": 1, "disagree": 0}, "mean_difference": -0.215, "mean_absolute_difference_as_percent_of_the_mean_size": 25.4, "mean_absolute_difference_in_changes_between_members_as_percent_of_their_mean_size": 17.1}}}]}